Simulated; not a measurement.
{"material": "amorphous Co₆₂B₂₉C₉", "nominal_atomic_percent": {"B": 29.0, "C": 9.0, "Co": 62.0}, "how_its_cells_were_made": "The learned potential PET-OMat-S 1.0 cooled 4 melts of about 100 atoms (starting temperature 2300 to 2400 K) at 64 to 66 K/ps, with its pressure corrected to DFT's, to 45% of their starting temperature, and then to 300 K in a few ps. VASP, in r²SCAN at one k-point, with collinear spin from a ferromagnetic start, then relaxed each glass's atoms and volume at 0 K. So fast a quench leaves more disorder than a real glass has, and the composition may really crystallise or unmix.", "cell": "Number 4 of 4. One cell's values scatter about the glass's.", "atoms_in_the_cell": {"B": 29, "C": 9, "Co": 63}, "structure": {"method": "A learned potential's quench, relaxed in r²SCAN by VASP.", "cubic_cell_side_angstrom": 9.571, "positions_angstrom": {"B": [[1.21, 5.36, 8.22], [4.62, 3.58, 9.42], [3.06, 2.91, 8.55], [1.29, 0.87, 5.66], [4.84, 6.09, 0.03], [6.33, 3.48, 0.76], [0.86, 8.64, 8.5], [1.33, 7.86, 1.88], [0.99, 9.06, 4.52], [9.38, 3.76, 1.36], [2.92, 1.24, 1.57], [8.81, 0.4, 1.69], [3.74, 7.89, 3.26], [9.45, 2.36, 7.85], [3.99, 3.93, 3.19], [5.81, 2.27, 6.63], [4.78, 5.46, 5.83], [1.06, 4.12, 5.2], [7.47, 6.45, 7.63], [9.05, 9.16, 7.41], [5.78, 0.91, 2.75], [3.08, 7.85, 1.58], [2.01, 1.78, 0.11], [1.44, 4.89, 1.07], [2.03, 2.01, 2.94], [7.2, 0.79, 9.12], [7.05, 3.42, 7.31], [1.02, 5.62, 4.14], [5.57, 0.52, 0.13]], "C": [[5.2, 8.84, 5.46], [8.27, 6.43, 1.46], [7.18, 4.36, 3.91], [7.67, 8.41, 4.2], [2.59, 7.44, 6.08], [3.45, 0.34, 7.38], [8.4, 6.17, 6.31], [3.61, 6.72, 8.79], [8.34, 1.68, 4.81]], "Co": [[4.37, 9.4, 1.78], [3.96, 1.79, 3.35], [0.33, 6.2, 2.35], [9.39, 6.99, 7.87], [6.9, 6.79, 0.27], [6.78, 7.8, 5.84], [3.25, 6.01, 7.06], [2.1, 3.86, 6.98], [1.99, 7.35, 4.24], [3.82, 2.02, 6.79], [1.04, 3.42, 9.14], [5.09, 7.05, 1.98], [4.93, 2.14, 1.26], [2.24, 9.41, 2.95], [6.06, 3.03, 3.1], [7.41, 1.84, 1.34], [8.51, 2.98, 3.23], [9.17, 5.41, 0.1], [8.71, 9.54, 5.45], [1.1, 3.87, 3.11], [7.73, 1.34, 7.23], [2.95, 4.98, 4.69], [3.07, 4.89, 9.23], [9.17, 0.71, 9.17], [6.5, 4.8, 8.78], [8.76, 4.92, 4.77], [5.59, 1.11, 4.98], [5.51, 5.39, 3.8], [6.85, 9.0, 1.28], [8.18, 3.14, 9.2], [2.35, 2.48, 4.93], [3.26, 9.5, 5.5], [7.19, 2.97, 5.33], [0.46, 1.28, 3.83], [1.09, 5.97, 6.13], [2.89, 8.25, 7.91], [9.05, 4.45, 7.31], [2.82, 3.3, 1.49], [7.54, 4.67, 1.88], [0.58, 1.92, 1.52], [4.93, 4.7, 1.48], [7.33, 6.94, 2.95], [5.46, 6.77, 7.59], [3.74, 1.02, 9.07], [1.75, 6.86, 0.14], [7.59, 0.64, 3.43], [4.7, 4.13, 7.39], [4.26, 7.26, 5.14], [5.35, 9.57, 7.22], [1.86, 9.33, 0.53], [9.11, 7.24, 4.89], [7.35, 8.53, 8.28], [1.1, 8.58, 6.41], [4.73, 3.43, 5.08], [5.77, 8.63, 3.68], [9.37, 8.6, 2.99], [0.09, 2.48, 5.93], [6.72, 5.17, 6.17], [1.61, 1.17, 7.7], [2.86, 5.8, 2.36], [4.86, 8.17, 9.42], [5.92, 2.27, 8.64], [9.15, 8.0, 0.6]]}}, "density": {"method": "The volume that VASP's r²SCAN gave after the learned potential's quench.", "known_error": "Against 31 measured amorphous metals it was 3% high on average, and its root-mean-square error in a change was 9%.", "g_per_cm3": 7.83}}